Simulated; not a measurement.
{"material": "amorphous SiO₂/largely crystalline HfO₂ with an oxide layer of 75% Ca and 25% Na", "family": "dipole layers between amorphous silica and largely crystalline hafnia", "design": {"dopant": "Ca", "codopant": "Na", "share": 25}, "added_cations_1e14_per_cm2": {"Ca": 5.44, "Na": 1.81}, "method": "Learned potentials made this structure. NEP89 quenched the two films, and PET-MAD relaxed them, and then, with every mass set to 25 u, melted the middle of the stack at 5000 K, held it at 3200 K for 4.5 ps, cooled it to 1400 K in 9 ps and then to 100 K, and relaxed it. r²SCAN at 500 eV (PAW, Γ point, dipole correction) then relaxed it for up to 12 steps, towards 0.12 eV/Å. Atoms tagged 0 stayed where the potentials put them, and those tagged 2 moved as one body. The undoped stacks' and crystalline oxides' values were calculated beforehand in the DFT code, with the same PAW files. A threshold shift is the vacuum step of a blank, which is the same stack with a layer of HfO₂, less this stack's.", "check_against_measurements": "This method missed its check: for six elements, differences between mean shifts were 0.32 V off, where 0.25 was allowed and predicting no change gives 0.44. That supports a large change's direction, and not its size. The other quantities are unchecked. No measured shift was compared for Ca. No measured shift was compared for Na.", "limits": "There is no silicon channel, gate metal or fixed charge, and the layer was put at the interface by hand. The potentials have no explicit long-range electrostatics. PET-MAD's energies favour large dipoles more than r²SCAN's do, so it probably exaggerates differences between layers. The slab's free faces can set its gap. The melt's height is fixed by an assumed volume for each oxide, which the added thickness mostly repeats.", "note": "This is one small glass. Its step scatters from glass to glass by 0.6 to 1.2 V, depending on the layer, so only the mean of many is a prediction. A state's shares are as the DFT code divides it among the atoms, and another division would give other shares.", "zero_of_the_shifts": "The blank only adds HfO₂ to HfO₂, which should shift nothing, yet its vacuum step lies 0.26 ± 0.05 V from that of the stack with no layer, for an unknown cause. So the zero of these shifts is unsure by about that much, and those from the blank were mostly more negative than the measured ones.", "threshold_shift_of_all_cells_V": {"mean": -1.138, "standard_error": 0.086, "cells": 128, "mean_from_the_stack_with_no_layer": -0.874}, "r2SCAN": {"vacuum_step_hafnia_less_silica_eV": -0.8, "slab_gap_eV": 4.058, "highest_filled_state_shares": {"Si": 0.04, "O": 0.94, "Hf": 0.0, "Ca": 0.01, "Na": 0.0}, "lowest_empty_state_shares": {"Si": 0.0, "O": 0.39, "Hf": 0.6, "Ca": 0.01, "Na": 0.0}, "threshold_shift_V": -0.727, "largest_force_left_eV_per_angstrom": 0.082, "dopants": {"Ca": {"effective_coordination_number": 4.57, "oxygen_bond_angstrom": 2.347, "share_of_its_oxygens_on_Si": 0.29, "share_of_its_oxygens_on_Hf": 0.75}, "Na": {"effective_coordination_number": 5.69, "oxygen_bond_angstrom": 2.509, "share_of_its_oxygens_on_Si": 0.58, "share_of_its_oxygens_on_Hf": 0.5}}, "Si_O_Si_bridges": 44, "oxygens_on_one_Si": 8, "O_O_bonds": 0}, "structure_from_the_learned_potentials": {"cell_angstrom": [10.5, 10.5, 29.0], "elements": "Si O O O O O O O O O Si O Si O O Si Si Si O O O O Si O O O O O Si O O Si O O O Si Si O O O O O O O O Si O Si O O Si Si Si O Si Si Si Si O O Si O O Si O O O Si O O Si O O O Hf Hf Hf O O Hf Hf O O O O Hf O O O Hf O O Hf O O O Hf O O Hf Hf Hf O Hf O O O O Hf O Hf O O O Hf Hf O O O O Hf O Hf O Hf O O O O Hf O O O O O O O Hf O O O O Hf Hf O O Ca Ca O Ca O Na O Ca O O Na Ca Ca", "tags": "101111111000101100001001001001001111110001001000101111111000110011000111211211111111222211121212121221211221222221112122212122121222112111211222111111111111111", "positions_angstrom": [[6.626, 4.417, 11.909], [1.604, 3.578, 8.853], [8.785, 1.601, 10.082], [1.538, 2.831, 11.27], [8.158, 4.957, 11.888], [8.053, 9.595, 9.951], [7.609, 0.384, 12.119], [5.934, 4.646, 10.427], [5.528, 9.928, 10.924], [5.848, 6.997, 9.215], [1.526, 3.075, 7.319], [8.261, 9.441, 5.588], [8.212, 1.86, 11.61], [1.726, 1.472, 7.254], [10.176, 6.454, 11.931], [0.634, 7.748, 12.075], [8.939, 3.014, 6.234], [4.393, 4.19, 7.261], [9.164, 0.213, 7.711], [5.529, 4.785, 6.203], [3.672, 1.194, 10.398], [5.599, 0.946, 6.417], [9.341, 0.075, 6.094], [0.184, 8.628, 13.295], [7.541, 5.536, 7.773], [2.897, 3.779, 6.656], [3.575, 0.313, 14.96], [0.413, 10.182, 5.832], [8.28, 0.438, 9.032], [2.142, 7.24, 12.458], [4.138, 5.215, 8.494], [7.196, 8.347, 6.22], [10.039, 4.464, 10.21], [7.186, 8.28, 12.221], [1.168, 0.41, 10.348], [2.208, 1.378, 11.138], [1.53, 9.423, 9.727], [5.917, 5.061, 13.143], [1.435, 9.415, 8.072], [3.192, 10.084, 6.184], [8.231, 4.339, 5.531], [9.399, 2.183, 12.606], [5.116, 2.912, 7.957], [6.744, 0.899, 8.747], [8.485, 6.655, 9.871], [7.1, 5.345, 6.213], [7.702, 2.66, 7.258], [7.386, 6.855, 8.716], [3.056, 9.145, 10.23], [7.171, 6.848, 5.533], [1.089, 4.044, 10.277], [4.969, 5.769, 9.788], [2.452, 1.233, 14.259], [6.859, 2.765, 11.824], [4.26, 10.198, 9.98], [9.209, 5.674, 10.929], [7.099, 9.529, 11.293], [1.708, 10.411, 6.815], [7.702, 8.119, 7.75], [9.097, 1.572, 5.443], [2.608, 4.442, 14.48], [1.07, 4.875, 14.636], [4.488, 10.1, 8.413], [6.295, 1.896, 7.555], [0.608, 8.39, 10.538], [3.156, 4.861, 13.005], [5.653, 8.899, 6.238], [4.717, 10.113, 6.804], [10.487, 3.394, 6.745], [1.917, 5.33, 10.706], [2.863, 5.941, 11.853], [4.153, 6.409, 11.016], [4.669, 5.951, 23.557], [9.952, 5.481, 17.216], [4.106, 6.498, 16.906], [6.108, 9.454, 22.03], [0.034, 0.491, 16.49], [1.744, 0.724, 17.458], [7.961, 3.972, 15.435], [4.928, 0.632, 19.297], [2.221, 7.804, 19.304], [4.413, 7.694, 15.328], [5.348, 0.708, 17.372], [1.846, 4.096, 17.979], [2.228, 5.953, 23.506], [0.858, 2.453, 22.025], [9.92, 9.453, 23.557], [4.993, 0.704, 21.739], [7.954, 8.188, 18.212], [2.935, 4.555, 19.5], [0.788, 9.415, 19.856], [10.242, 7.703, 21.742], [4.774, 9.583, 16.068], [4.994, 7.702, 21.744], [1.306, 6.01, 19.885], [10.244, 4.204, 21.741], [8.311, 9.052, 16.365], [2.228, 2.454, 23.498], [6.144, 2.272, 19.904], [8.774, 4.202, 23.134], [6.111, 2.453, 22.035], [6.405, 4.146, 19.243], [9.92, 5.953, 23.557], [6.244, 7.689, 19.003], [4.924, 8.386, 17.72], [4.994, 4.202, 21.743], [2.269, 0.701, 21.543], [4.62, 4.145, 18.42], [0.859, 5.954, 22.031], [2.228, 9.457, 23.504], [3.522, 4.201, 23.131], [7.479, 2.456, 23.513], [7.522, 4.199, 21.55], [8.894, 0.238, 17.803], [10.405, 3.776, 18.204], [8.039, 5.484, 16.607], [7.521, 0.708, 21.55], [3.426, 2.004, 19.434], [7.52, 7.703, 21.549], [4.669, 9.452, 23.554], [3.522, 0.701, 23.129], [8.075, 3.884, 18.221], [6.108, 5.952, 22.033], [6.366, 5.96, 20.015], [3.523, 7.701, 23.132], [7.478, 9.456, 23.504], [6.219, 9.551, 19.911], [2.272, 4.205, 21.545], [3.359, 9.757, 19.402], [8.773, 7.702, 23.133], [9.922, 2.452, 23.554], [10.242, 0.702, 21.739], [6.208, 6.045, 17.415], [8.762, 0.405, 15.305], [4.669, 2.45, 23.557], [0.607, 2.422, 19.804], [10.329, 8.99, 16.296], [1.839, 0.748, 19.404], [7.479, 5.954, 23.506], [10.089, 2.55, 16.748], [8.262, 7.158, 15.496], [2.271, 7.703, 21.548], [0.858, 9.453, 22.029], [8.774, 0.702, 23.133], [3.509, 5.043, 15.687], [6.548, 9.421, 15.378], [8.737, 9.878, 19.78], [9.904, 3.374, 14.424], [2.602, 0.944, 12.654], [0.599, 6.965, 15.676], [0.898, 1.012, 14.649], [5.18, 1.327, 12.471], [2.263, 7.391, 17.334], [9.648, 10.498, 13.335], [2.824, 2.794, 14.592], [3.792, 6.453, 19.204], [3.429, 2.614, 16.972], [7.701, 1.953, 16.664], [6.348, 7.136, 13.902]]}, "structure_after_r2SCAN": {"cell_angstrom": [10.5, 10.5, 29.0], "elements": "Si O O O O O O O O O Si O Si O O Si Si Si O O O O Si O O O O O Si O O Si O O O Si Si O O O O O O O O Si O Si O O Si Si Si O Si Si Si Si O O Si O O Si O O O Si O O Si O O O Hf Hf Hf O O Hf Hf O O O O Hf O O O Hf O O Hf O O O Hf O O Hf Hf Hf O Hf O O O O Hf O Hf O O O Hf Hf O O O O Hf O Hf O Hf O O O O Hf O O O O O O O Hf O O O O Hf Hf O O Ca Ca O Ca O Na O Ca O O Na Ca Ca", "tags": "101111111000101100001001001001001111110001001000101111111000110011000111211211111111222211121212121221211221222221112122212122121222112111211222111111111111111", "positions_angstrom": [[6.597, 4.395, 11.879], [1.604, 3.578, 8.853], [8.772, 1.599, 10.084], [1.463, 2.778, 11.25], [8.131, 4.921, 11.866], [8.034, 9.59, 9.939], [7.562, 0.369, 12.098], [5.938, 4.636, 10.389], [5.493, 9.938, 10.914], [5.848, 6.997, 9.215], [1.526, 3.075, 7.319], [8.261, 9.441, 5.588], [8.171, 1.846, 11.603], [1.726, 1.472, 7.254], [10.153, 6.41, 11.936], [0.611, 7.71, 12.038], [8.939, 3.014, 6.234], [4.393, 4.19, 7.261], [9.164, 0.213, 7.711], [5.529, 4.785, 6.203], [3.605, 1.172, 10.402], [5.599, 0.946, 6.417], [9.341, 0.075, 6.094], [0.148, 8.635, 13.214], [7.541, 5.536, 7.773], [2.897, 3.779, 6.656], [3.448, 0.243, 14.954], [0.413, 10.182, 5.832], [8.28, 0.438, 9.032], [2.114, 7.206, 12.44], [4.138, 5.215, 8.494], [7.196, 8.347, 6.22], [10.011, 4.444, 10.186], [7.13, 8.258, 12.18], [1.109, 0.346, 10.337], [2.131, 1.326, 11.133], [1.51, 9.374, 9.715], [5.864, 5.039, 13.097], [1.435, 9.415, 8.072], [3.192, 10.084, 6.184], [8.231, 4.339, 5.531], [9.34, 2.161, 12.619], [5.116, 2.912, 7.957], [6.744, 0.899, 8.747], [8.481, 6.648, 9.87], [7.1, 5.345, 6.213], [7.702, 2.66, 7.258], [7.386, 6.855, 8.716], [3.038, 9.12, 10.22], [7.171, 6.848, 5.533], [1.056, 4.012, 10.273], [4.963, 5.767, 9.784], [2.329, 1.16, 14.247], [6.813, 2.744, 11.803], [4.223, 10.192, 9.973], [9.187, 5.647, 10.921], [7.06, 9.518, 11.268], [1.708, 10.411, 6.815], [7.702, 8.119, 7.75], [9.097, 1.572, 5.443], [2.513, 4.369, 14.468], [0.979, 4.812, 14.617], [4.488, 10.1, 8.413], [6.295, 1.896, 7.555], [0.608, 8.294, 10.478], [3.1, 4.815, 13.014], [5.653, 8.899, 6.238], [4.717, 10.113, 6.804], [10.487, 3.394, 6.745], [1.893, 5.285, 10.712], [2.836, 5.898, 11.857], [4.132, 6.368, 11.022], [4.483, 5.837, 23.532], [9.787, 5.395, 17.196], [3.954, 6.427, 16.879], [5.922, 9.34, 22.006], [-0.118, 0.409, 16.472], [1.59, 0.618, 17.434], [7.803, 3.902, 15.42], [4.759, 0.532, 19.282], [2.052, 7.697, 19.275], [4.278, 7.616, 15.302], [5.204, 0.619, 17.36], [1.686, 3.975, 17.94], [2.041, 5.839, 23.481], [0.672, 2.339, 22.001], [9.734, 9.339, 23.532], [4.807, 0.59, 21.715], [7.781, 8.099, 18.191], [2.757, 4.432, 19.472], [0.609, 9.305, 19.827], [10.056, 7.589, 21.718], [4.641, 9.501, 16.046], [4.808, 7.588, 21.719], [1.131, 5.886, 19.852], [10.057, 4.09, 21.716], [8.16, 8.969, 16.348], [2.041, 2.339, 23.474], [5.971, 2.158, 19.889], [8.588, 4.087, 23.11], [5.925, 2.339, 22.011], [6.244, 4.036, 19.25], [9.734, 5.838, 23.532], [6.07, 7.586, 18.975], [4.75, 8.311, 17.7], [4.807, 4.088, 21.718], [2.083, 0.586, 21.519], [4.465, 4.038, 18.423], [0.673, 5.84, 22.006], [2.042, 9.342, 23.479], [3.335, 4.086, 23.107], [7.292, 2.342, 23.488], [7.335, 4.084, 21.525], [8.733, 0.14, 17.772], [10.24, 3.69, 18.197], [7.864, 5.397, 16.596], [7.335, 0.594, 21.526], [3.248, 1.899, 19.421], [7.334, 7.588, 21.524], [4.482, 9.338, 23.53], [3.335, 0.587, 23.104], [7.903, 3.799, 18.195], [5.922, 5.838, 22.008], [6.181, 5.859, 19.99], [3.336, 7.587, 23.108], [7.292, 9.342, 23.479], [6.038, 9.447, 19.885], [2.085, 4.09, 21.52], [3.183, 9.661, 19.385], [8.587, 7.588, 23.108], [9.736, 2.337, 23.53], [10.056, 0.588, 21.714], [6.032, 5.976, 17.39], [8.617, 0.337, 15.273], [4.483, 2.336, 23.533], [0.429, 2.321, 19.774], [10.165, 8.907, 16.249], [1.667, 0.639, 19.38], [7.292, 5.84, 23.481], [9.928, 2.467, 16.737], [8.105, 7.073, 15.486], [2.085, 7.588, 21.524], [0.672, 9.339, 22.004], [8.588, 0.588, 23.109], [3.415, 4.924, 15.69], [6.402, 9.355, 15.335], [8.556, 9.769, 19.75], [9.786, 3.338, 14.456], [2.489, 0.869, 12.646], [0.441, 6.875, 15.686], [0.777, 0.942, 14.647], [5.118, 1.313, 12.465], [2.094, 7.303, 17.304], [9.568, 10.462, 13.324], [2.708, 2.72, 14.554], [3.618, 6.353, 19.155], [3.312, 2.521, 16.957], [7.528, 1.859, 16.626], [6.235, 7.125, 13.856]]}, "run_times": ["melt and quench of 2 cells with the learned potential PET-MAD, 64 runs (159 atoms): 2,047 to 5,089 s each on 4 vCPUs (AMD EPYC, Intel Xeon).", "r²SCAN relaxation, 128 runs (159 atoms): 94 to 1,174 s each on 16 vCPUs (AMD EPYC, Intel Xeon).", "HSE06 single point, 4 runs (159 atoms): 416 to 817 s each on 16 vCPUs (AMD EPYC, Intel Xeon)."]}